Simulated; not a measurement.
{"formula": "Na6OCl4", "space_group": "R-3c", "property": "effective masses", "method": {"name": "r²SCAN without spin–orbit coupling or phonons, as the bare bands' conductivity masses, averaged over each edge's carriers at 300 K", "program": "The DFT code and BoltzTraP2 26.3.1", "known_error": "In our tests against HSE06 with spin–orbit coupling, r²SCAN's mean masses were 8% off for the electrons of 12 semiconductors and 13% off for the holes of nine, which were mostly too light."}, "notes": ["A carrier's mass is the harmonic mean over directions.", "The distance to the next band is the least at one k-point, among the states within 0.1 eV of the edge.", "Values are capped at 50 mₑ. A heavier mass is only rough, and the interpolation's noise can make it far too light.", "The remaining notes are on the crystal's structure and ground state.", "The gap in r²SCAN is typically 20 to 30% too narrow, by our tests."], "structure": {"cell": {"a": 10.851, "c": 13.409}, "sites": [["Na", "36f", 0.0262, 0.1776, 0.4021], ["O", "6b", 0, 0, 0], ["Cl", "6a", 0, 0, 0.25], ["Cl", "18e", 0.3544, 0, 0.25]], "relaxed_in": "r²SCAN", "starting_structure": "a calculated one from the Alexandria database"}, "values": {"electron_mass_mₑ": 0.42, "electron_masses_by_direction_mₑ": {"in the ab plane": 0.43, "along c": 0.42}, "electron_density_of_states_mass_mₑ": 0.42, "effective_density_of_conduction_states_at_300_K_per_cm3": 6.8e+18, "conduction_bottom_at": "Γ", "distance_to_the_next_conduction_band_eV": 2.3, "hole_mass_mₑ": 2.8, "hole_masses_by_direction_mₑ": {"in the ab plane": "over 50", "along c": 0.93}, "hole_density_of_states_mass_mₑ": 11, "effective_density_of_valence_states_at_300_K_per_cm3": 8.9e+20, "valence_top_at": "Γ", "distance_to_the_next_valence_band_eV": 0.16}, "ground_state": {"method": "r²SCAN", "program": "dft", "energy_above_hull_meV_per_atom": 44, "magnetic_order": "none"}, "notes_on_the_results": {"notes": ["Holes, whose edge lies at Γ: 710 mₑ in the ab plane and 0.93 along c, with a harmonic mean of 2.79. Their density-of-states mass, with all bands and valleys, is 10.8 mₑ. At the edge's own wavevector, the next band lies 0.28 eV lower. Among the states within 0.1 eV of the edge, that vertical distance falls to about 0.16 eV."]}, "run_times": {"this_property": ["r²SCAN single point with band energies, 6 runs (22 atoms, 3×3×3 k-mesh): from 10 s (bands at 19 k-points) to 39 s (bands at 320 k-points) on 16 vCPUs, summing to 2.0 min.", "BoltzTraP2, band interpolation and Boltzmann transport (22 atoms, 7 bands, 464 irreducible k-points): 11 s on 4 vCPUs (AMD EPYC).", "Together these used 33 vCPU-minutes."]}}